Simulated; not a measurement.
{"formula": "LaMg", "space_group": "Pm-3m", "property": "relaxed structure and ground state", "method": {"name": "optB86b-vdW", "program": "VASP 6.6.1", "in_general": "The crystal is relaxed with density functional theory in VASP, a plane-wave PAW code, using optB86b-vdW, a nonlocal van der Waals functional, with spin. DFT starts from a learned potential's guess (PET-MAD or PET-OMat) where that lies near the starting structure, and from the starting structure too where the guess goes far. A few collinear magnetic orders are tried wherever a moment survives, and the relaxation keeps the starting symmetry unless such an order lowers it. All this is at 0 K, for perfectly ordered crystals, without zero-point energy, spin–orbit coupling or a Hubbard U. VASP gives the energies, forces and stresses, and our own optimiser moves the atoms and the cell, with the stress corrected for the finite cutoff."}, "values": {"volume_Å3_per_atom": 30.38, "density_g_per_cm3": 4.46, "formation_energy_eV_per_atom": -0.096, "band_gap_eV": 0.0, "magnetic_order": "none"}, "structure": {"cell": {"a": 3.931}, "sites": [["La", "1a", 0, 0, 0], ["Mg", "1b", 0.5, 0.5, 0.5]], "relaxed_in": "optB86b-vdW", "starting_structure": "a measured one from the Crystallography Open Database", "before_relaxation": {"space_group": "Pm-3m", "cell": {"a": 3.97}, "sites": [["La", "1a", 0, 0, 0], ["Mg", "1b", 0.5, 0.5, 0.5]]}}, "measured": ["Measured at an unlisted temperature: a = 3.970 Å (Iandelli and Palenzona, Journal of the Less-Common Metals 9, 1, 1965; COD 1523871). The relaxed volume is 2.9% smaller."], "notes_on_the_results": {"notes": ["Relaxed LaMg: space group Pm-3m, 2 atoms in the primitive cell, 30.38 Å³ per atom, 4.46 g/cm³", "Neighbours: La has 8 Mg at 3.40 Å and 6 La at 3.93 Å. Mg has 8 La at 3.40 Å [cube]. The shortest Mg–Mg distance is 3.93 Å.", "Formation energy: −0.096 eV per atom, from double hcp La (space group P6_3/mmc) and hcp Mg (space group P6_3/mmc).", "Magnetism: no moments. No lower state came from starting with parallel spins.", "Band gap (optB86b-vdW): none, so it is a metal. The density of states at the Fermi level, averaged over about 0.1 eV, is 1.07 per eV per atom."]}, "run_times": {"this_calculation": ["VASP, optB86b-vdW single point, 3 runs (2 atoms, light settings): from 10 s (686 k-points) to 16 s (5×5×5 k-mesh, spin-polarised) on 16 vCPUs, summing to 40 s.", "The learned potential PET-OMat, finite-difference Hessian to precondition DFT's relaxation, 2 runs (2 atoms): 16 s each on 4 vCPUs (AMD EPYC).", "VASP, optB86b-vdW relaxation, 2 runs (2 atoms, 3 steps): 32 s (686 k-points) and 46 s (2,048 k-points) on 16 vCPUs (AMD EPYC).", "VASP, optB86b-vdW single point with band energies (2 atoms, 686 k-points, bands at 85 k-points): 23 s on 16 vCPUs (AMD EPYC).", "Together these used 40 vCPU-minutes."]}}